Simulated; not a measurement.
{"material": "amorphous SiO₂/largely crystalline HfO₂ with an oxide layer of Dy, at 10.9×10¹⁴ cations/cm²", "family": "thinner and thicker dipole layers between amorphous silica and largely crystalline hafnia", "design": {"dopant": "Dy", "codopant": null, "share": 50, "cations": 12}, "added_cations_1e14_per_cm2": {"Dy": 10.88}, "method": "Learned potentials made this structure. NEP89 quenched the two films, and PET-MAD relaxed them, and then, with every mass set to 25 u, melted the middle of the stack at 5000 K, held it at 3200 K for 4.5 ps, cooled it to 1400 K in 9 ps and then to 100 K, and relaxed it. r²SCAN in our DFT code at 500 eV (PAW, Γ point, dipole correction) then relaxed it for up to 12 steps, towards 0.12 eV/Å. Atoms tagged 0 stayed where the potentials put them, and those tagged 2 moved as one body. The undoped stacks' and crystalline oxides' values were calculated beforehand in our DFT code, with the same PAW files. A threshold shift is the vacuum step of a blank, which is the same stack with a layer of HfO₂, less this stack's. The learned potential is poor for open 4f shells, so it melted Y in place of Dy, and only the DFT relaxation tells the two apart. There Dy is trivalent, with its 4f electrons held in the core, so their levels are left out of the gap. The blank's layer has as many cations as this one. What HSE06 adds to the blank is taken from a blank with eight. No cell was tested for whether bonds still join the silica to the hafnia.", "check_against_measurements": "At this dose the method failed its check. With La, Al and Y, mean shifts from the blank were 0.37 V off, where predicting no shift gives 0.29, though the three came out in the measured order. From the stack with no layer, which wasn't the check's zero, they were 0.20 V off. The measured values were interpolated or scaled from other doses, and the other elements and quantities are unchecked at this one. Measured with Dy alone, in other stacks: about −0.25 V from a 1 nm cap, of which an unknown share reached the interface (Van Elshocht et al., Journal of Vacuum Science and Technology B 27, 209, 2009).", "limits": "There is no silicon channel, gate metal or fixed charge, and the layer was put at the interface by hand. The potentials have no explicit long-range electrostatics. PET-MAD's energies favour large dipoles more than r²SCAN's do, so it probably exaggerates differences between layers. The slab's free faces can set its gap. The melt's height is fixed by an assumed volume for each oxide, which the added thickness mostly repeats.", "note": "This is one small glass. Its step scatters from glass to glass by 0.6 to 1.2 V, depending on the layer, so only the mean of many is a prediction. A state's shares are as our DFT code divides it among the atoms, and another division would give other shares.", "caution": "Some of these results are doubtful; see the notes after them.", "zero_of_the_shifts": "The blank only adds HfO₂ to HfO₂, which should shift nothing, yet its vacuum step lies 0.41 ± 0.05 V from that of the stack with no layer, for an unknown cause. So the zero of these shifts is unsure by about that much, and those from the blank were mostly more negative than the measured ones.", "threshold_shift_of_all_cells_V": {"mean": -0.648, "standard_error": 0.07, "cells": 127, "mean_from_the_stack_with_no_layer": -0.243}, "r2SCAN": {"vacuum_step_hafnia_less_silica_eV": 0.072, "slab_gap_eV": 3.866, "highest_filled_state_shares": {"O": 0.94, "Si": 0.0, "Hf": 0.0, "Dy": 0.06}, "lowest_empty_state_shares": {"O": 0.7, "Si": 0.24, "Hf": 0.0, "Dy": 0.06}, "threshold_shift_V": -2.01, "largest_force_left_eV_per_angstrom": 0.167, "dopants": {"Dy": {"effective_coordination_number": 5.07, "oxygen_bond_angstrom": 2.257, "share_of_its_oxygens_on_Si": 0.3, "share_of_its_oxygens_on_Hf": 0.45}}, "Si_O_Si_bridges": 45, "oxygens_on_one_Si": 6, "O_O_bonds": 0}, "structure_from_the_learned_potentials": {"cell_angstrom": [10.5, 10.5, 31.0], "elements": "O O Si O O O O Si O O O Si O O O Si O Si Si O O O O O O O Si O Si Si O O O Si O O Si O Si O Si O O O O Si O O Si O Si O O O O Si O O Si O O Si Si O O Si Si O Si Si O O O Hf O Hf O Hf Hf Hf Hf Hf O O O O O Hf O O O O O O O Hf O Hf O Hf O Hf O O Hf O Hf O Hf O O O Hf O O O O Hf O O O O O Hf O Hf Hf O O O Hf O Hf O O O O Hf O Hf O O O O O O O O Dy Dy Dy O Dy Dy Dy Dy O Dy O Dy O O O O O O O O O O Dy O Dy Dy", "tags": "011101100111100111110100110110010101000001100110000011000111101100001101111222121222221211121211222122211122121111222122121211211211111122222121111111111111111111111111111111", "positions_angstrom": [[8.967, 6.445, 8.514], [7.746, 2.821, 15.193], [1.725, 3.428, 12.128], [4.93, 6.848, 10.052], [9.405, 0.626, 8.4], [0.729, 4.682, 12.575], [9.319, 5.002, 10.705], [9.169, 3.607, 6.645], [5.308, 5.463, 5.686], [8.498, 4.113, 13.01], [0.023, 2.81, 15.07], [6.746, 8.754, 11.664], [3.294, 6.649, 12.275], [7.286, 8.563, 8.277], [1.901, 3.538, 7.927], [0.458, 1.532, 14.173], [8.908, 0.363, 10.976], [2.046, 4.344, 9.29], [9.9, 10.369, 9.776], [2.926, 9.36, 10.002], [4.008, 9.13, 7.766], [3.631, 4.699, 9.486], [6.119, 5.39, 8.119], [0.86, 5.498, 9.187], [3.402, 0.517, 11.796], [7.572, 1.6, 12.808], [3.455, 10.267, 8.762], [5.881, 3.401, 13.586], [2.119, 9.989, 11.278], [6.698, 5.622, 6.567], [3.082, 10.198, 5.605], [0.853, 0.167, 10.453], [2.336, 0.606, 7.938], [8.547, 0.342, 12.541], [7.866, 4.524, 6.22], [1.12, 2.073, 12.767], [9.377, 0.523, 6.773], [7.292, 7.122, 6.211], [1.704, 3.716, 6.324], [3.676, 7.601, 5.471], [1.979, 0.696, 6.343], [1.533, 0.74, 15.075], [5.807, 7.631, 12.423], [3.804, 6.419, 7.651], [4.608, 0.813, 9.285], [4.866, 3.594, 12.295], [5.843, 10.058, 11.226], [8.884, 2.026, 6.321], [8.414, 7.812, 9.188], [9.402, 3.874, 8.23], [4.685, 5.792, 8.842], [0.396, 0.261, 6.195], [1.664, 3.354, 10.518], [3.268, 3.664, 12.566], [2.661, 4.949, 5.761], [9.754, 5.168, 9.135], [0.123, 4.007, 5.962], [1.833, 6.65, 15.392], [7.479, 2.997, 13.616], [5.372, 5.032, 11.771], [9.694, 0.538, 13.704], [7.172, 8.71, 6.644], [9.603, 5.112, 12.315], [5.225, 2.295, 11.364], [8.358, 9.813, 6.274], [4.127, 9.036, 6.15], [3.829, 6.07, 6.068], [2.122, 2.226, 5.767], [4.742, 6.547, 11.657], [4.805, 0.794, 10.915], [5.762, 9.239, 5.978], [9.716, 8.777, 9.447], [9.076, 3.655, 19.892], [7.568, 2.456, 19.026], [3.936, 7.388, 18.375], [3.827, 9.338, 23.994], [0.326, 5.457, 25.474], [2.074, 1.502, 25.098], [3.871, 8.291, 20.167], [7.322, 4.094, 24.004], [5.667, 5.258, 21.311], [2.075, 6.754, 25.102], [9.065, 5.504, 23.523], [7.327, 7.902, 25.529], [9.063, 0.254, 23.511], [0.325, 7.9, 25.525], [4.835, 4.839, 19.543], [0.325, 4.091, 24.0], [9.176, 9.258, 19.742], [2.121, 9.548, 19.749], [7.671, 1.269, 20.811], [5.578, 8.224, 23.714], [5.734, 2.444, 20.127], [2.074, 5.503, 23.519], [9.117, 7.254, 21.189], [0.438, 7.913, 20.256], [7.322, 2.649, 25.527], [7.324, 9.34, 23.995], [9.071, 2.978, 23.711], [9.061, 5.205, 21.238], [9.074, 8.224, 23.71], [0.324, 9.339, 23.996], [7.319, 0.207, 25.469], [0.29, 4.232, 21.968], [7.366, 7.972, 20.372], [0.417, 9.415, 21.858], [9.07, 1.503, 25.097], [5.573, 2.977, 23.713], [2.066, 0.33, 21.331], [5.576, 5.506, 23.521], [3.792, 9.642, 21.876], [7.31, 9.484, 21.834], [0.343, 2.908, 19.124], [3.452, 9.836, 16.413], [3.826, 0.204, 25.467], [2.076, 2.974, 23.708], [0.325, 2.647, 25.52], [9.156, 0.084, 21.298], [5.572, 0.254, 23.509], [3.825, 7.899, 25.525], [7.32, 4.281, 21.957], [2.075, 8.224, 23.71], [7.321, 5.902, 20.062], [5.576, 6.753, 25.107], [7.212, 0.816, 17.918], [3.959, 3.024, 19.228], [5.573, 1.5, 25.097], [5.32, 9.829, 19.756], [2.354, 7.143, 20.947], [0.317, 0.206, 25.467], [5.562, 0.663, 21.207], [0.292, 1.316, 20.688], [1.965, 5.158, 21.338], [6.996, 7.967, 18.416], [0.359, 5.882, 20.12], [9.326, 2.305, 17.795], [7.322, 5.457, 25.485], [9.074, 6.754, 25.106], [3.822, 2.646, 25.527], [3.825, 4.091, 24.001], [2.072, 0.252, 23.515], [3.581, 1.52, 20.814], [3.825, 5.456, 25.476], [5.439, 7.286, 21.041], [9.572, 6.533, 13.047], [7.78, 9.402, 12.781], [7.617, 7.861, 10.623], [5.776, 0.756, 15.477], [5.425, 3.046, 16.067], [2.128, 6.17, 17.407], [8.234, 0.593, 16.03], [1.621, 1.668, 18.096], [2.037, 2.897, 16.336], [9.135, 4.144, 16.502], [5.891, 5.99, 17.929], [5.383, 10.186, 17.44], [0.687, 7.876, 18.23], [3.76, 0.41, 14.574], [0.646, 4.323, 17.517], [7.476, 7.048, 14.757], [1.704, 9.113, 12.532], [3.64, 2.466, 14.979], [3.833, 4.446, 21.902], [9.97, 10.009, 16.725], [7.566, 8.914, 15.835], [4.534, 1.808, 17.762], [3.563, 4.269, 17.302], [2.099, 3.758, 19.871], [6.976, 3.898, 17.712], [8.876, 6.325, 16.247], [9.016, 8.215, 17.421], [6.07, 5.828, 15.767], [1.461, 7.024, 13.383], [1.504, 10.044, 17.416]]}, "structure_after_r2SCAN": {"cell_angstrom": [10.5, 10.5, 31.0], "elements": "O O Si O O O O Si O O O Si O O O Si O Si Si O O O O O O O Si O Si Si O O O Si O O Si O Si O Si O O O O Si O O Si O Si O O O O Si O O Si O O Si Si O O Si Si O Si Si O O O Hf O Hf O Hf Hf Hf Hf Hf O O O O O Hf O O O O O O O Hf O Hf O Hf O Hf O O Hf O Hf O Hf O O O Hf O O O O Hf O O O O O Hf O Hf Hf O O O Hf O Hf O O O O Hf O Hf O O O O O O O O Dy Dy Dy O Dy Dy Dy Dy O Dy O Dy O O O O O O O O O O Dy O Dy Dy", "tags": "011101100111100111110100110110010101000001100110000011000111101100001101111222121222221211121211222122211122121111222122121211211211111122222121111111111111111111111111111111", "positions_angstrom": [[8.967, 6.445, 8.514], [7.773, 2.504, 15.002], [1.687, 3.361, 12.104], [4.949, 6.829, 10.051], [9.405, 0.626, 8.4], [0.664, 4.587, 12.542], [9.277, 4.922, 10.671], [9.169, 3.607, 6.645], [5.308, 5.463, 5.686], [8.435, 4.152, 13.03], [0.042, 2.659, 14.939], [6.697, 8.751, 11.63], [3.246, 6.658, 12.198], [7.286, 8.563, 8.277], [1.901, 3.538, 7.927], [0.442, 1.392, 14.046], [8.859, 0.235, 10.889], [2.045, 4.34, 9.294], [9.905, 10.323, 9.735], [2.9, 9.336, 9.966], [4.008, 9.13, 7.766], [3.626, 4.704, 9.474], [6.119, 5.39, 8.119], [0.86, 5.498, 9.187], [3.369, 0.52, 11.724], [7.581, 1.654, 12.518], [3.455, 10.267, 8.762], [5.871, 3.342, 13.581], [2.111, 9.985, 11.237], [6.698, 5.622, 6.567], [3.082, 10.198, 5.605], [0.836, 0.141, 10.426], [2.336, 0.606, 7.938], [8.478, 0.319, 12.436], [7.866, 4.524, 6.22], [1.099, 1.96, 12.646], [9.377, 0.523, 6.773], [7.292, 7.122, 6.211], [1.704, 3.716, 6.324], [3.676, 7.601, 5.471], [1.979, 0.696, 6.343], [1.455, 0.498, 14.906], [5.785, 7.612, 12.387], [3.804, 6.419, 7.651], [4.608, 0.813, 9.285], [4.802, 3.574, 12.346], [5.798, 10.047, 11.189], [8.884, 2.026, 6.321], [8.414, 7.812, 9.188], [9.402, 3.874, 8.23], [4.685, 5.792, 8.842], [0.396, 0.261, 6.195], [1.668, 3.323, 10.489], [3.201, 3.679, 12.577], [2.661, 4.949, 5.761], [9.754, 5.168, 9.135], [0.123, 4.007, 5.962], [1.652, 6.565, 15.242], [7.46, 2.93, 13.498], [5.324, 5.012, 11.814], [9.618, 0.473, 13.591], [7.172, 8.71, 6.644], [9.573, 5.072, 12.271], [5.156, 2.321, 11.35], [8.358, 9.813, 6.274], [4.127, 9.036, 6.15], [3.829, 6.07, 6.068], [2.122, 2.226, 5.767], [4.711, 6.522, 11.653], [4.788, 0.814, 10.907], [5.762, 9.239, 5.978], [9.749, 8.738, 9.379], [8.94, 3.432, 19.465], [7.402, 2.224, 18.702], [3.837, 7.109, 18.046], [3.707, 9.008, 23.639], [0.206, 5.126, 25.119], [1.954, 1.171, 24.742], [3.767, 8.0, 19.821], [7.203, 3.764, 23.649], [5.559, 4.983, 20.989], [1.956, 6.423, 24.747], [8.945, 5.174, 23.167], [7.207, 7.572, 25.174], [8.943, -0.077, 23.156], [0.205, 7.569, 25.169], [4.735, 4.551, 19.241], [0.205, 3.76, 23.644], [9.044, 8.937, 19.386], [2.02, 9.236, 19.434], [7.587, 0.916, 20.353], [5.458, 7.893, 23.358], [5.612, 2.11, 19.799], [1.954, 5.173, 23.163], [9.003, 6.957, 20.846], [0.348, 7.594, 19.957], [7.202, 2.319, 25.171], [7.204, 9.01, 23.639], [8.952, 2.647, 23.355], [8.94, 4.912, 20.895], [8.954, 7.893, 23.355], [0.204, 9.009, 23.64], [7.199, -0.123, 25.113], [0.157, 3.889, 21.608], [7.233, 7.664, 20.022], [0.302, 9.089, 21.512], [8.951, 1.173, 24.741], [5.453, 2.647, 23.357], [1.953, 0.021, 21.006], [5.456, 5.176, 23.165], [3.702, 9.331, 21.517], [7.176, 9.179, 21.477], [0.218, 2.538, 18.853], [3.428, 9.422, 16.116], [3.706, -0.126, 25.112], [1.956, 2.644, 23.352], [0.205, 2.317, 25.164], [9.034, -0.246, 20.957], [5.452, -0.076, 23.153], [3.705, 7.568, 25.169], [7.203, 3.949, 21.59], [1.955, 7.894, 23.355], [7.205, 5.623, 19.747], [5.456, 6.423, 24.752], [6.788, 0.761, 17.408], [3.84, 2.752, 19.007], [5.453, 1.17, 24.742], [5.226, 9.513, 19.352], [2.274, 6.81, 20.591], [0.197, -0.124, 25.112], [5.441, 0.302, 20.838], [0.16, 0.997, 20.419], [1.847, 4.836, 21.022], [6.849, 7.677, 18.069], [0.258, 5.575, 19.824], [9.146, 1.898, 17.516], [7.202, 5.127, 25.129], [8.954, 6.424, 24.751], [3.702, 2.316, 25.171], [3.705, 3.76, 23.646], [1.952, -0.079, 23.159], [3.474, 1.2, 20.524], [3.705, 5.126, 25.121], [5.322, 7.003, 20.711], [9.58, 6.542, 12.877], [7.697, 9.41, 12.757], [7.62, 7.875, 10.616], [5.637, 0.267, 15.058], [5.445, 2.298, 15.884], [2.039, 5.868, 17.18], [8.347, 0.383, 15.892], [1.367, 1.263, 17.832], [2.149, 2.56, 16.212], [9.097, 3.902, 16.305], [5.694, 5.691, 17.532], [5.495, 9.452, 16.942], [0.598, 7.555, 17.964], [3.607, 0.014, 14.28], [0.566, 3.98, 17.306], [7.348, 7.012, 14.507], [1.764, 9.137, 12.527], [3.63, 2.091, 14.692], [3.723, 4.108, 21.548], [9.967, 9.633, 16.448], [7.483, 8.792, 15.731], [4.066, 1.593, 17.436], [3.477, 4.142, 17.019], [1.967, 3.406, 19.582], [6.835, 3.663, 17.345], [8.678, 6.051, 15.963], [8.974, 7.884, 17.178], [5.77, 6.198, 15.459], [1.38, 6.998, 13.276], [1.514, 9.671, 17.141]]}, "notes_on_the_results": {"known_limit": "Where our DFT code holds a lanthanide's 4f shell in the core, it uses pslibrary's PAW files with an added f projector. That projector was set by agreement with VASP, so a repeat in VASP isn't wholly independent. "}, "run_times": ["melt and quench of 2 cells with the learned potential PET-MAD, 64 runs (174 atoms): 2,479 to 5,408 s each on 4 vCPUs (AMD EPYC, Intel Xeon).", "r²SCAN relaxation in our DFT code, 127 runs (174 atoms): 151 to 1,354 s each on 16 vCPUs (AMD EPYC, Intel Xeon).", "HSE06 single point in our DFT code, 4 runs (174 atoms): 646 to 1,273 s each on 16 vCPUs (AMD EPYC, Intel Xeon)."]}